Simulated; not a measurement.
{"formula": "In2Te3", "space_group": "Cc", "property": "quasiparticle band gap", "method": {"name": "G₀W₀ from r²SCAN, without phonons or spin–orbit coupling, but for the values that name the coupling", "program": "dft", "known_error": "In our tests on 16 semiconductors with heavy atoms, none an oxide, G₀W₀ from r²SCAN missed the measured band gap by 0.2 eV on average without spin–orbit coupling, and by 0.13 with it."}, "notes": ["For the gap with spin–orbit coupling, each band edge is moved as the coupling moves it in r²SCAN.", "The DFT code gives the quasiparticle levels, and our own scripts extrapolate them in plane waves and k-points and interpolate them onto a denser mesh of k-points."], "structure": {"cell": {"a": 13.137, "b": 7.614, "c": 8.373, "beta": 120.33}, "sites": [["In", "4a", 0, 0.0663, 0], ["In", "4a", 0.1612, 0.4068, 0.4978], ["Te", "4a", 0.0127, 0.4236, 0.1094], ["Te", "4a", 0.2194, 0.0806, 0.6531], ["Te", "4a", 0.3605, 0.3752, 0.1109]], "relaxed_in": "r²SCAN+rVV10", "starting_structure": "a calculated one from the Open Quantum Materials Database"}, "values": {"band_gap_eV": 1.41, "gap_type": "direct", "valence_top_at": "Γ", "conduction_bottom_at": "Γ", "least_direct_gap_eV": 1.41, "numerical_error_eV": 0.06, "quasiparticle_weight_at_valence_top": 0.75, "quasiparticle_weight_at_conduction_bottom": 0.78, "gap_between_the_same_states_in_r²SCAN_eV": 0.89, "gap_between_the_same_states_with_bare_exchange_eV": 6.0, "band_gap_with_spin_orbit_eV": 1.27, "least_direct_gap_with_spin_orbit_eV": 1.27}, "measured": ["Measured on In2Te3 (F-43m): band gap 1.0 eV (298 K).", "Measured on In2Te3 (F-43m): smallest direct gap 1.14 eV (298 K)."], "ground_state": {"method": "r²SCAN+rVV10", "program": "dft", "energy_above_hull_meV_per_atom": 7, "band_gap_eV": 0.87, "band_gap_with_spin_orbit_eV": 0.72, "magnetic_order": "none"}, "notes_on_the_results": {"notes": ["G₀W₀ starts from r²SCAN without rVV10, whose gap on this structure is 0.89 eV.", "On 32 k-points, with the screening and the empty bands cut off at 100 eV, G₀W₀'s gap is an unconverged 1.39 eV. Extrapolating the mesh, from 16 and 32 points, changes that by +0.04 eV. Extrapolating the basis, by runs with harder PAW files and cutoffs of up to 260 eV on a coarser mesh, and by a remainder that is fitted to higher cutoffs in small cells, changes it by −0.01 eV. The numerical error is about ±0.06 eV, mostly from the basis.", "The remaining notes are on the crystal's structure and ground state.", "The crystal lies 7 meV per atom above another structure of this formula, one from our own calculations in space group Cc too but with its atoms arranged differently."]}, "run_times": {"this_property": ["G₀W₀@r²SCAN quasiparticle energies with their ground state, 4 runs (10 atoms): from 6 s (1 k-point, 895 bands, 100 eV screening cutoff) to 39 s (2×2×2 k-mesh, 895 bands, 100 eV screening cutoff) on 4 vCPUs (Intel Xeon), summing to 90 s.", "G₀W₀@r²SCAN quasiparticle energies with their ground state, 2 runs (10 atoms): 22 s (16 k-points, 895 bands, 100 eV screening cutoff) and 39 s (1 k-point, 3,531 bands, 260 eV screening cutoff) on 16 vCPUs (Intel Xeon).", "G₀W₀@r²SCAN quasiparticle energies with their ground state (10 atoms, 32 k-points, 895 bands, 100 eV screening cutoff): 35 s on 60 vCPUs (Intel Xeon).", "r²SCAN+rVV10 single point with band energies, 3 runs (10 atoms, 64 k-points): from 22 s to 29 s (both of those: bands at 3 k-points) on 4 vCPUs (Intel Xeon), summing to 73 s.", "r²SCAN single point, 2 runs (10 atoms): 13 s (3×3×3 k-mesh) and 37 s (5×5×5 k-mesh) on 4 vCPUs (AMD EPYC).", "r²SCAN single point with band energies (10 atoms, 64 k-points, bands at 116 k-points): 25 s on 16 vCPUs (AMD EPYC).", "r²SCAN single point with band energies (10 atoms, 64 k-points, bands at 5 k-points): 23 s on 4 vCPUs (AMD EPYC).", "r²SCAN+SOC single point with band energies (10 atoms, 48 k-points, with a search for the band edges over many further k-points): 35 s on 16 vCPUs (Intel Xeon).", "r²SCAN single point with band energies (10 atoms, 64 k-points, bands at 1 k-point): 20 s on 4 vCPUs (Intel Xeon).", "Together these used 84 vCPU-minutes."]}}